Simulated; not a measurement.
{"formula": "NdCu2Ge2", "space_group": "I4/mmm", "property": "orbital make-up of the electronic states", "method": {"name": "r²SCAN, with Löwdin's projections of the states", "program": "our DFT code", "known_error": "In our tests on 61 crystals, our DFT code and VASP agreed within 0.05 eV on a centre and 1 point on a share nine times in ten, but another choice of orbitals often changes a share by 10 to 60% of itself, and typically moves a centre by 0.1 eV, or by 0.3 for an early metal's d and 0.7 for a metal's p."}, "notes": ["Our DFT code projects the states on free atoms' orbitals, made orthogonal by Löwdin's method, and our own script averages over energy, so counts and shares are approximate.", "A shell's centre is the mean energy of the middle 80% of its filled states, over all its element's atoms, and its marks are the means around their 10% and 90% points. Its count includes its share of the bonds, so a formally empty shell has one too.", "Energies are from the Fermi level, and states are counted down to −12 eV, or −17 for Nd 5d, Ge 4s and Ge 4p. A shell may have gaps between its marks, so its centre is a mean and needn't be a level. Weight in a distant band can pull a mark far out, and the centre too.", "Densities of states are of both spins, and are converged to about 5%, except beside narrow peaks and in dips. Those at the Fermi level are averaged over about 0.1 eV, so beside a steep edge they take in its tail.", "The rest of the states lies in shells that aren't named, such as most elements' outer s, or in no orbital, as between the atoms. Most metals' empty p shells aren't projected on, so their neighbours' counts and shares take in part of that weight.", "The d shell of Nd is wide enough to take in part of the neighbours' states, so its weight in the filled states and at the Fermi level can be too high.", "The remaining notes are on the crystal's structure and ground state.", "Nd is calculated as trivalent, with its 4f electrons held in the core, so their moment and levels are left out. Its PAW file is pslibrary's, regenerated with an added f projector that was set by agreement with VASP."], "values": {"filled_shells": {"Nd 5d": {"electrons_per_atom": 2.3, "centre_eV": -2.71, "lower_mark_eV": -8.2, "upper_mark_eV": -0.5}, "Cu 3d": {"electrons_per_atom": 9.7, "centre_eV": -3.52, "lower_mark_eV": -4.5, "upper_mark_eV": -2.3}, "Ge 4s": {"electrons_per_atom": 1.4, "centre_eV": -9.18, "lower_mark_eV": -10.9, "upper_mark_eV": -3.6}, "Ge 4p": {"electrons_per_atom": 3.2, "centre_eV": -3.36, "lower_mark_eV": -6.3, "upper_mark_eV": -1.0}}, "states_at_the_fermi_level_per_eV_per_atom": 0.24, "mean_states_per_eV_per_atom_in_ranges_from_the_fermi_level": {"−1.5 to 0 eV": 0.41, "−0.3 to 0 eV": 0.27, "0 to 0.3 eV": 0.22, "0 to 1.5 eV": 0.27}, "shares_at_the_fermi_level_percent": {"Ge 4p": 41, "Nd 5d": 33, "Cu 3d": 15, "Ge 4s": 3, "the rest": 8}, "states_at_the_fermi_level_per_eV_per_atom_of_its_element": {"Nd 5d": 0.4, "Cu 3d": 0.09, "Ge 4s": 0.02, "Ge 4p": 0.25}}, "structure": {"cell": {"a": 4.137, "c": 10.188}, "sites": [["Nd", "2a", 0, 0, 0], ["Cu", "4d", 0, 0.5, 0.25], ["Ge", "4e", 0, 0, 0.3768]], "relaxed_in": "r²SCAN", "starting_structure": "a calculated one from the Materials Project"}, "ground_state": {"method": "r²SCAN", "program": "our DFT code", "energy_above_hull_meV_per_atom": 0, "magnetic_order_without_4f_moments": "none"}, "notes_on_the_results": {"notes": ["Within 1.5 eV of the Fermi level the density of states, per eV and atom and averaged over about 0.1 eV, is highest (0.71) at −1.40 eV. It stays above half of that from −2.73 to −0.83 eV, which reaches beyond those 1.5 eV. Within 1.5 eV of the Fermi level it is lowest (0.14) at +0.45 eV."]}, "run_times": {"this_property": ["Our DFT code, r²SCAN single point with density of states (5 atoms, 9×9×9 k-mesh, 17×17×17 k-mesh for the density of states): 28 s on 4 vCPUs (AMD EPYC)."]}}